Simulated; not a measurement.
{"formula": "Tl4UPu3S8", "space_group": "R-3m", "property": "band gap", "method": {"name": "HSE06, without phonons or spin–orbit coupling", "program": "dft", "known_error": "We have no test on such magnets, and in our tests on four magnetic dioxides of actinides HSE06 missed the measured gap by 0.3 eV on average."}, "notes": ["Whether the gap is direct is left open, since the calculated cell is nearly 4 copies of a smaller one, whose bands it folds together.", "Spin–orbit coupling, which is left out, may narrow or close this gap.", "In our tests on 202 insulators with thallium, it took 0.15 eV off the gap in the median, and up to 1.0.", "HSE06 with spin–orbit coupling isn't set up here for magnets.", "The remaining notes are on the crystal's structure and ground state.", "A partly filled 5f shell has several states in r²SCAN, and a calculation can end in one that is up to 0.1 eV per atom above the lowest, with another gap and another ranking of the magnetic orders.", "The ground state's moments on uranium and plutonium are the spins alone, without the orbital moments that spin–orbit coupling brings. The real moments on uranium and plutonium, and their order, may be quite different, or they may vanish.", "r²SCAN puts the filled 5f levels of uranium and plutonium too high and the empty ones too low, which can close a gap, and then makes its magnetic order unreliable.", "The ground state's two gaps alone don't show whether spin–orbit coupling has inverted the bands.", "r²SCAN+rVV10 can give a metal moments that are too large, or that the real one lacks, and can choose the wrong order."], "caution": "The crystal's structure or ground state is in some doubt; see the notes after the results.", "structure": {"cell": {"a": 8.207, "c": 22.154}, "sites": [["Tl", "3a", 0, 0, 0], ["Tl", "9e", 0.5, 0, 0], ["U", "3b", 0, 0, 0.5], ["Pu", "9d", 0.5, 0, 0.5], ["S", "6c", 0, 0, 0.2337], ["S", "18h", 0.1653, 0.8347, 0.5675]], "relaxed_in": "r²SCAN+rVV10", "starting_structure": "a calculated one from the Alexandria database"}, "values": {"band_gap_eV": 0.98, "gap_type": null, "least_direct_gap_eV": null, "band_gap_with_spin_orbit_eV": null}, "ground_state": {"method": "r²SCAN+rVV10", "program": "dft", "energy_above_hull_meV_per_atom": 18, "band_gap_eV": 0.0, "band_gap_with_spin_orbit_eV": 0.15, "magnetic_order": "ferromagnetic", "kind_of_order_is_decided_in_this_method": false}, "notes_on_the_results": {"notes": ["The structure was relaxed as a metal's, since r²SCAN+rVV10 leaves it no gap.", "The remaining notes are on the crystal's structure and ground state.", "The magnetic order is undecided, since the lowest states are too close to rank with confidence."]}, "run_times": {"this_property": ["HSE06 single point with band energies (16 atoms, 50 k-points, bands at 4 k-points, spin-polarised): 28 min on 16 vCPUs (Intel Xeon).", "HSE06 single point with band energies (16 atoms, 50 k-points, bands at 4 k-points, spin-polarised): 8.8 min on 32 vCPUs (Intel Xeon).", "PBEsol+U single point, 6 runs (16 atoms, 9 k-points, spin-polarised): 23 s to 6.2 min each on 4 vCPUs (Intel Xeon), summing to 18 min.", "PBEsol+U search for the lowest filling of the orbitals (16 atoms, 9 k-points, spin-polarised, light settings): 73 s on 4 vCPUs (Intel Xeon).", "Together these used 14 vCPU-hours."]}}